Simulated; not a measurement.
{"formula": "HoAg2In", "space_group": "Fm-3m", "property": "plasma frequency and Fermi velocity", "method": {"name": "r²SCAN", "program": "Our DFT code and BoltzTraP2 26.3.1", "known_error": "In our tests on 28 metals, its plasma frequencies missed the measured ones by 13% in the median and were mostly too high, most of all in the magnets Fe and FeSn, at 1.7 and 2.6 times the measured."}, "notes": ["BoltzTraP2 interpolated the bands from 104 irreducible k-points. The sums over the Fermi surface are at 300 K, without spin–orbit coupling. The plasma frequency is Drude's, unscreened. All electrons are taken to have one mean free path λ, which isn't calculated. Correlations that make electrons heavier are left out.", "The remaining notes are on the crystal's structure and ground state.", "Ho is calculated as trivalent, with its 4f electrons held in the core, so their moment and levels are left out. Its PAW file is pslibrary's, regenerated with an added f projector that was set by agreement with VASP."], "values": {"plasma_frequency_eV": 5.13, "rms_fermi_velocity_1e5_m_per_s": 7.82, "resistivity_times_mean_free_path_1e-16_ohm_m2": 15.8}, "structure": {"cell": {"a": 6.911}, "sites": [["Ho", "4a", 0, 0, 0], ["Ag", "8c", 0.25, 0.25, 0.25], ["In", "4b", 0.5, 0.5, 0.5]], "relaxed_in": "r²SCAN", "starting_structure": "a measured one from the Crystallography Open Database"}, "ground_state": {"method": "r²SCAN", "program": "our DFT code", "energy_above_hull_meV_per_atom": 0, "magnetic_order_without_4f_moments": "none"}, "run_times": {"this_property": ["Our DFT code, r²SCAN single point with band energies, 3 runs (4 atoms, 8×8×8 k-mesh): from 7 s (bands at 45 k-points) to 8 s (bands at 320 k-points) on 4 vCPUs (AMD EPYC), summing to 22 s.", "BoltzTraP2, band interpolation and Boltzmann transport, 2 runs (4 atoms, 4 bands): 7 s (45 irreducible k-points) and 9 s (104 irreducible k-points) on 4 vCPUs (Intel Xeon).", "Together these used 2.5 vCPU-minutes."]}}